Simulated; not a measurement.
{"series": "CH3CH(CH3)NCH*, on the clean faces of conductors", "what_changes": "the face", "about": "These values are gathered from the members' own records, and the series may have further members that aren't given here. A pair of members is compared in the methods that have both. The methods disagree on it if two put it in opposite orders, each by more than any stated margin, and it's otherwise too close to tell if one is within that margin. Signs are counted likewise. A percentage is null where the mean size is within the margin. Agreement between methods doesn't show that they're right.", "quantities": [{"quantity": "the energy of 4 CH4(g) + NH3(g) → CH3CH(CH3)NCH* + 5.5 H2(g), in eV", "methods_and_checks": ["Plane-wave PAW DFT. rev-vdW-DF2 made the structures and vibrations, from starts that learned potentials proposed, and r²SCAN+rVV10, optB88-vdW and RPBE are single points on those structures. optB88-vdW is close kin to rev-vdW-DF2, so their agreement shows little, and RPBE has no dispersion, so it binds large fragments too weakly. A star marks what is adsorbed. Each fragment is alone in its cell on a clean face, where a film that grows is crowded and rough. Energies are electronic, with no zero-point energy unless they say so. Against 9 binding energies of H, O and small molecules on Ru, Rh and Ir, derived from measurements, the mean absolute error was 0.33 eV (29% of the mean size) in rev-vdW-DF2, 0.49 (43%) in r²SCAN+rVV10, 0.33 (29%) in optB88-vdW and 0.29 (25%) in RPBE. In rev-vdW-DF2, all of them were too strong. RPBE's error is mostly that of NH₃ and two alkanes, which it binds too weakly or not at all. In rev-vdW-DF2, 7 differences between them of over 0.2 eV (0.61 on average) were 25% off, and 100% had the right sign. So rev-vdW-DF2 missed our pass mark (0.2 eV and 25%, with differences under 50% off and 85% right in sign). Trends between faces are barely tested. No measured case had a halogen, a precursor or a large ligand, or was on Mo or a compound."], "members": [{"member": "CoAl(110)", "rev-vdW-DF2": 2.25, "r²SCAN+rVV10": 2.55, "optB88-vdW": 2.23, "RPBE": 3.99}, {"member": "CoSi₂(111)", "rev-vdW-DF2": 2.83, "r²SCAN+rVV10": 3.12, "optB88-vdW": 2.79, "RPBE": 4.35}, {"member": "Ni(111)", "rev-vdW-DF2": 2.76, "r²SCAN+rVV10": 3.14, "optB88-vdW": 2.72, "RPBE": 4.59}, {"member": "NiAl(100)", "rev-vdW-DF2": 1.61, "r²SCAN+rVV10": 2.01, "optB88-vdW": 1.43, "RPBE": 3.24}, {"member": "NiAl(110)", "rev-vdW-DF2": 3.1, "r²SCAN+rVV10": 3.39, "optB88-vdW": 3.05, "RPBE": 4.84}, {"member": "NiSi(010)", "rev-vdW-DF2": 2.33, "r²SCAN+rVV10": 2.59, "optB88-vdW": 2.22, "RPBE": 3.9}, {"member": "NiSi(111)", "rev-vdW-DF2": 2.38, "r²SCAN+rVV10": 2.66, "optB88-vdW": 2.3, "RPBE": 4.02}], "agreement": {"margin": 0.05, "all methods but RPBE": {"on_each_member's_sign": {"agree": 7, "disagree": 0}, "on_each_pair's_order": {"agree": 18, "disagree": 0, "too_close_to_tell": 3}}, "all methods": {"on_each_member's_sign": {"agree": 7, "disagree": 0}, "on_each_pair's_order": {"agree": 17, "disagree": 2, "too_close_to_tell": 2}}, "r²SCAN+rVV10 against rev-vdW-DF2": {"on_each_member's_sign": {"agree": 7, "disagree": 0}, "on_each_pair's_order": {"agree": 18, "disagree": 0, "too_close_to_tell": 3}, "mean_difference": 0.314, "mean_absolute_difference_as_percent_of_the_mean_size": 12.7, "mean_absolute_difference_in_changes_between_members_as_percent_of_their_mean_size": 10.4}, "optB88-vdW against rev-vdW-DF2": {"on_each_member's_sign": {"agree": 7, "disagree": 0}, "on_each_pair's_order": {"agree": 19, "disagree": 0, "too_close_to_tell": 2}, "mean_difference": -0.0743, "mean_absolute_difference_as_percent_of_the_mean_size": 3.0, "mean_absolute_difference_in_changes_between_members_as_percent_of_their_mean_size": 10.9}, "RPBE against rev-vdW-DF2": {"on_each_member's_sign": {"agree": 7, "disagree": 0}, "on_each_pair's_order": {"agree": 17, "disagree": 2, "too_close_to_tell": 2}, "mean_difference": 1.67, "mean_absolute_difference_as_percent_of_the_mean_size": 67.6, "mean_absolute_difference_in_changes_between_members_as_percent_of_their_mean_size": 22.8}}}]}